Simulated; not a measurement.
{"formula": "LaRh6GeSi3", "space_group": "P-6m2", "property": "Bader charges", "method": {"name": "r²SCAN, with Bader's analysis of the density", "program": "our DFT code", "known_error": "In our tests on over 100 crystals, our DFT code's and VASP's mean charges of an element differed by 0.01 e in the median, and by about 0.3 e at most, in perchlorates, where our DFT code's match a calculation with all the electrons."}, "notes": ["A Bader charge is not an oxidation state: in a salt it's usually smaller, and in an alloy it also counts how the atoms share the space.", "Our own script averages the atoms' charges, and gives any maximum of the density on a bond between two like atoms of a non-metal or metalloid to those atoms.", "Electrons between the atoms, as in an electride, count as an atom's unless the density has a maximum there."], "structure": {"cell": {"a": 7.059, "c": 3.833}, "sites": [["La", "1a", 0, 0, 0], ["Rh", "3j", 0.5349, 0.4651, 0], ["Rh", "3k", 0.1977, 0.8023, 0.5], ["Ge", "1c", "1/3", "2/3", 0], ["Si", "3k", 0.796, 0.204, 0.5]], "relaxed_in": "r²SCAN", "starting_structure": "a calculated one from the Open Quantum Materials Database"}, "values": {"mean_charges_e": {"La": 1.58, "Rh": -0.6, "Ge": 0.46, "Si": 0.52}, "mean_basin_volumes_Å3": {"La": 19.0, "Rh": 16.6, "Ge": 11.4, "Si": 11.8}}, "ground_state": {"method": "r²SCAN", "program": "our DFT code", "energy_above_hull_meV_per_atom": 42, "magnetic_order": "none"}, "run_times": {"this_property": ["Our DFT code, r²SCAN single point with Bader charges (11 atoms, 637 k-points): 42 s on 4 vCPUs (AMD EPYC)."]}}